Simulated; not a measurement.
{"formula": "PrScSi", "space_group": "I4/mmm", "property": "phonon-limited electrical resistivity", "method": {"name": "An attempt at harmonic phonons and their coupling to the electrons by linear response in r²SCAN, without spin–orbit coupling, and then at the Boltzmann equation, whose result our own script scales to the converged plasma energy", "program": "our DFT code", "known_error": "In our tests it gave 0.35 to 1.6 times the measured resistivities of 37 compounds, and typically 0.85 times, but no crystal in those tests has 4f moments."}, "notes": ["Our DFT code relaxed the crystal again in r²SCAN, where its volume is the same. Linear response gave its harmonic phonons and their coupling to the electrons, on a mesh that stands for a supercell 12 Å wide. The electrons' smearing of 0.4 eV, with which the phonons were calculated, can hide a weak charge-density wave. For the sums over the Fermi surface, the phonons and their coupling were interpolated onto a much denser mesh.", "Spin fluctuations are left out, and if they are strong here they would add to the resistivity. The 4f moments of Pr, which would scatter the carriers too, are left out.", "The remaining notes are on the crystal's structure and ground state.", "Pr is calculated as trivalent, with its 4f electrons held in the core, so their moment and levels are left out. Its PAW file is pslibrary's, regenerated with an added f projector that was set by agreement with VASP.", "r²SCAN can give a metal moments that are too large, or that the real one lacks, and can choose the wrong order."], "caution": "Some of these results are doubtful; see the notes after them.", "values": {"resistivity_300K_microohm_cm": null}, "structure": {"cell": {"a": 4.317, "c": 16.047}, "sites": [["Pr", "4e", 0, 0, 0.1773], ["Sc", "4c", 0, 0.5, 0], ["Si", "4e", 0, 0, 0.3803]], "relaxed_in": "r²SCAN", "starting_structure": "a calculated one from the Materials Project"}, "ground_state": {"method": "r²SCAN", "program": "our DFT code", "energy_above_hull_meV_per_atom": 0, "magnetic_order_without_4f_moments": "ferromagnetic"}, "notes_on_the_results": {"notes": ["No value is given. The ground state has moments, which a run in PBEsol didn't keep, and this calculation is of the crystal without them.", "The run's numbers follow all the same. They may be far off.", "By the Boltzmann equation, phonons give a perfect crystal 138 μΩ cm at 300 K, as the inverse of its mean conductivity. It is 119 in the plane of a and b, and 203 along c.", "Carriers, in r²SCAN: a plasma energy of 2.42 eV, 1.26 states per eV per atom at the Fermi level, and a root mean square speed of 0.21 × 10⁶ m/s. The plasma energy is a root mean square over directions. It is 2.61 in the plane of a and b, and 1.97 along c. The density of states is averaged over much less than 0.1 eV, and a mean over that range differs from it.", "Scattering: λ = 0.63, and λ_tr = 0.68 with each collision counted by how much it turns the current. Half of λ_tr comes from phonons under 12.0 meV. The lifetime, by Drude's formula, is 6.06 fs.", "In μΩ cm, the resistivity is 1207 λ_tr over the square of the plasma energy in eV, times 0.96 for how fully 300 K excites the phonons, and times 1.02 for the rest: the current favours the states that scatter least, and the bands change within kT of the Fermi level. With only the temperature and the phonons' excitation changed, as in Ziman's formula, it rises by 0.358% per K at 300 K, and falls to 23.6 μΩ cm at 77 K, where that formula errs high. Half of the resistivity at 77 K comes from phonons under 10.6 meV.", "The mean free path, weighted by the current, is 1.44 nm. That is so short that a real crystal's resistivity would begin to saturate, below this value. A square wire 8 nm wide along a, the best of three directions at right angles, would have 135 μΩ cm, if its walls scatter every electron diffusely. Wires in other directions may differ: in our two tests on cubic metals, they gave up to 7% more in NiAl, and about twice as much in ReO₃.", "By Drude's formula, the resistivity is scaled from the plasma energy on the Fermi surface's mesh to the converged one. The mean free path isn't scaled, and its change with the mesh isn't given. With an eighth of the points on the mesh for the Fermi surface, the resistivity comes out within 1%, and the wire's differs by 1%. The density of states on the mesh for the Fermi surface is 4% below the converged one, so λ is probably about as much too low. The figure that is given for the states at the Fermi level is the converged one, and not the mesh's. The phonons' own mesh wasn't refined. The phonons were calculated directly at none of the wavevectors that would double the primitive cell, so an instability there could be missed."]}, "run_times": {"this_property": ["Our DFT code, r²SCAN single point, 2 runs (6 atoms): 7 s (64 k-points) and 12 s (576 k-points) on 4 vCPUs (Intel Xeon).", "Our DFT code, r²SCAN relaxation (6 atoms, 243 k-points, 5 steps): 14 s on 4 vCPUs (Intel Xeon).", "Our DFT code, r²SCAN DFPT electron–phonon coupling with its ground state, Boltzmann resistivity and Eliashberg equations (6 atoms, 243 k-points, 9-point q-mesh, 4,608-point fine k- and q-mesh): 24 min on 16 vCPUs (AMD EPYC).", "Together these used 6.4 vCPU-hours."]}}